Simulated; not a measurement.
{"formula": "Cs4U(SCN)8", "space_group": "P4/n", "property": "effective masses", "method": {"name": "r²SCAN+rVV10 without spin–orbit coupling or phonons, as the bare bands' conductivity masses, averaged over each edge's carriers at 300 K", "program": "The DFT code and BoltzTraP2 26.3.1"}, "notes": ["A carrier's mass is the harmonic mean over directions.", "The distance to the next band is the least at one k-point, among the states within 0.1 eV of the edge.", "A density-of-states mass is that of one band with both spins which would hold as many carriers.", "The moments are held in their order, which a real crystal may have lost at 300 K. Another order, even of nearly the same energy, can halve or double a heavy mass.", "Values are capped at 50 mₑ. A heavier mass is only rough, and the interpolation's noise can make it far too light.", "In reality an actinide's 5f bands are much changed by spin–orbit coupling and by correlation, which are left out, so the figures for any edge that is made of them are only a rough guide.", "Coordinates of k are in the reciprocal axes of the conventional cell.", "The remaining notes are on the crystal's structure and ground state.", "A partly filled 5f shell has several states in r²SCAN, and a calculation can end in one that is up to 0.1 eV per atom above the lowest, with another gap and another ranking of the magnetic orders.", "The ground state's moments on uranium are the spins alone, without the orbital moments that spin–orbit coupling brings. The real moments on uranium, and their order, may be quite different, or they may vanish.", "r²SCAN puts the filled 5f levels of uranium too high and the empty ones too low, so the real gap may be much wider than r²SCAN's.", "With spin–orbit coupling a gap in r²SCAN+rVV10 is usually too narrow, so it needn't be nearer the real one than the gap without.", "r²SCAN+rVV10 can choose the wrong magnetic order, or give one to a crystal that really has none."], "caution": "Some of these results are doubtful; see the notes after them.", "structure": {"origin_choice": 2, "cell": {"a": 11.642, "c": 11.269}, "sites": [["Cs", "8g", 0.0899, 0.6082, 0.2454], ["U", "2c", 0.25, 0.25, 0.3064], ["C", "8g", 0.0013, 0.3478, 0.1407], ["C", "8g", 0.0213, 0.1687, 0.4986], ["N", "8g", 0.0841, 0.1983, 0.4223], ["N", "8g", 0.086, 0.3207, 0.1909], ["S", "8g", 0.067, 0.8757, 0.4015], ["S", "8g", 0.117, 0.6161, 0.9245]], "relaxed_in": "r²SCAN+rVV10", "starting_structure": "a calculated one from the Open Quantum Materials Database"}, "values": {"electron_mass_mₑ": 22, "electron_masses_by_direction_mₑ": {"in the ab plane": 16, "along c": "over 50"}, "electron_density_of_states_mass_mₑ": 5.8, "effective_density_of_conduction_states_at_300_K_per_cm3": 3.5e+20, "conduction_bottom_at": "Z", "distance_to_the_next_conduction_band_of_its_spin_eV": 0.0, "distance_to_the_conduction_bottom_of_the_other_spin_eV": 0.8, "hole_mass_mₑ": "over 50", "hole_masses_by_direction_mₑ": {"in the ab plane": "over 50", "along c": "over 50"}, "hole_density_of_states_mass_mₑ": 15, "effective_density_of_valence_states_at_300_K_per_cm3": 1.5e+21, "valence_top_at": "near k = (0.5, 0.5, 0.13)", "distance_to_the_next_valence_band_of_its_spin_eV": 0.0, "distance_to_the_valence_top_of_the_other_spin_eV": 1.07}, "ground_state": {"method": "r²SCAN+rVV10", "program": "dft", "energy_above_hull_meV_per_atom": 139, "magnetic_order": "ferromagnetic", "kind_of_order_is_decided_in_this_method": false}, "notes_on_the_results": {"notes": ["Electrons, whose edge lies at Z: 15.6 mₑ in the ab plane and 120 along c, with a harmonic mean of 21.9. Their density-of-states mass, that of one band with both spins which would hold as many carriers as all their valleys do, is 5.80 mₑ. At the edge's own wavevector, the next band of its spin lies 0.06 eV higher. Among the states within 0.1 eV of the edge, that vertical distance falls to zero. The other spin's edge lies about 0.80 eV higher.", "Holes, whose edge lies at a point near k = (0.5, 0.5, 0.13): 250 mₑ in the ab plane and 200 along c, with a harmonic mean of 230. Their density-of-states mass, that of one band with both spins which would hold as many carriers as all their valleys do, is 15.2 mₑ. At the edge's own wavevector, the next band of its spin lies 0.01 eV lower. Among the states within 0.1 eV of the edge, that vertical distance falls to zero. The other spin's edge lies about 1.07 eV lower.", "The gap of these bands, 1.01 eV, is well under HSE06's, 2.94, so their edges may be other states than the real ones, or have other shapes.", "The interpolation failed our checks on a uniform k-mesh of 36 points, so these masses are from one of 96, with any finer points near the band edges.", "The remaining notes are on the crystal's structure and ground state.", "The magnetic order is undecided, since the lowest states are too close to rank with confidence. The spins lie 9.3 Å or more apart and hardly couple, so they would be paramagnetic at all but the lowest temperatures.", "The ground state's band edges weren't searched for again with spin–orbit coupling, so its gap with that may be too wide."], "on_the_method": {"known_error": "We have no test on magnets or on bands as narrow as its electrons' and holes', whose masses depend strongly on the functional, and whose real carriers often hop as small polarons."}}, "run_times": {"this_property": ["r²SCAN+rVV10 single point with band energies, 11 runs (58 atoms, 36 k-points, spin-polarised): from 42 s (bands at 1 k-point) to 7.8 min (bands at 320 k-points) on 16 vCPUs (AMD EPYC), summing to 42 min.", "BoltzTraP2, band interpolation and Boltzmann transport, 2 runs (58 atoms, 10 bands): 2 s (31 irreducible k-points) and 3 s (173 irreducible k-points) on 4 vCPUs (AMD EPYC).", "Together these used 11 vCPU-hours."]}}